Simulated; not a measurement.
{"film": "amorphous In₂O₃ (in cells of 150 atoms)", "defect": "one added H", "series": "Added H atoms in amorphous In₂O₃ (in cells of 150 atoms), from site to site", "method": "Plane-wave PAW DFT in our DFT code, at the one k-point (¼, ¼, ¼) and at the film's own fixed lattice. r²SCAN found the structures, with the middle of a smooth cutoff at 330 eV in the searches and then at 540 eV. HSE06, DD-PBE0 and HISS are single points at those structures, at 510 eV. DD-PBE0 has 1/ε∞ = 0.238 of exact exchange, by the film's calculated ε∞, and HISS is a double range-separated hybrid. An even number of electrons was relaxed without spin, and then tested for a lower magnetic state in r²SCAN, but in the hybrids only at saddles with a narrow gap. \"HSE06, relaxed\" is no single point, but has each structure converged again in HSE06. At each charge DFT relaxed starting structures about the site, and for a full shell that stayed there a learned potential proposed more. The lowest form at the site was taken, which needn't be the lowest in the cell. Where hops were searched, it then settled, step by step, into any lower minimum that it reaches with its electrons kept, either over less than 0.2 eV or, if that minimum is no hop away, by a way no higher than its lowest hop. Values are for the settled form unless they say otherwise. H was searched throughout one sphere, of radius 3.5 Å about an O, so its forms lie at different places. At +1 it's a hydroxyl. At −1 it was searched as H⁻ on metal, and separately as a hydroxyl beside two electrons that metals trap within 4.2 Å of the H, and a level takes the lower of those in each method unless it says otherwise. That second search mostly began by drawing two metals together as the O between them made way, or by making room for a lone pair on any Sn, Sb or Ge. It had no learned potential, hops or settling, so how fast its form arises is unknown, and charge 0 wasn't started from it. A formation energy has the Fermi level at the conduction edge, counts O from ½O₂ and H from ½H₂ at rest, and has Kumagai and Oba's correction for a charge's images. A level (q/q′) is the Fermi level at which those charges tie. Levels are counted from the same method's conduction edge in the perfect cell, with its atoms at rest, so a negative one is in the gap and a positive one in the band. That edge is at Γ, from a 2×2×2 mesh. Electrons that spread over more than a quarter of the atoms are the band's, and give no value. Atoms' shares and charges, lengths and harmonic wavenumbers are r²SCAN's. A free energy adds the ideal gas and three modes for each atom that comes or goes, and no other change in the film's vibrations or edges. To see whether the glass itself had relaxed, each full shell's form was undone, with any missing O put back in the best of up to 25 holes. A form one hop away wasn't, and may include such a gain. It's the end of one of the lowest few hops, and others may end lower. A metal counts as bonded to O and to H within 2.65 and 2.45 Å for In. A bond to O is broken or made if it passes that by 0.15 Å on both sides. Coordinates are in Å from the O, the vacant site, the H or the middle of two H.", "film's_making": "The film is modelled by 6 cubic and periodic cells of 150 atoms, with no surface and no hydrogen of their own. They're fully oxidised (In at +3), so no cation dopes them, and they have no carriers. A learned potential cooled each from a melt, at 30 K/ps from 1,900 to 700 K, at no pressure. 6 more of this film's cells were dropped for beginning to crystallise. r²SCAN relaxed the cells to zero pressure, though a cube keeps a shear stress, mostly of 1 to 2 GPa, and aged them: it put a vacancy (neutral, and +2) or a proton at each O, or a hydride beside each metal atom, relaxed, undid that and relaxed again, and kept forms that were over 0.04 eV lower with no O–O or metal–metal bond. A wider search can still find lower ones. A sputtered or ALD film isn't made so, and its structure may differ.", "known_errors": "A random sample of defects was repeated, across some tens of amorphous oxides of In or Sn with various other cations. At the same structures, 34 r²SCAN levels differed in VASP by 0.03 eV, and 70 formation energies by 0.05 (root mean squares; 2 and 4% of the gap). From each method's conduction edge, 136 levels lay on average 0.53 eV higher in r²SCAN than in the RPA with G₀W₀'s edge, and 0.38 higher in HSE06 (20 and 14% of G₀W₀'s gap). DD-PBE0's and HISS's differed from the RPA's by 2 and 4% of it (root mean squares), though their gaps are 19 and 23% wider. None of those was a one-electron level, or that of a hydroxyl's own search. At 16 sites in ten oxides with other cations than In, Ga and Zn, about 50% more starts were added to r²SCAN's search for a hydroxyl at −1. Fourteen kept their energy within 0.05 eV. One came out 0.09 eV higher, and one 0.74 lower, which lowers its level by about a third of r²SCAN's gap. The following tests are of the same methods in amorphous In–Ga–Zn oxides. At 34 sites r²SCAN's search was repeated with twice the effort and another seed. Of their 60 forms, 49 kept their energy within 0.05 eV. Seven came out lower, by up to 0.4 eV (about 30% of r²SCAN's gap), and four higher, by up to 0.75. Forms in five compositions were relaxed again in cells eight times as large, in r²SCAN at the lower cutoff and with no new search. Some bare vacancies then gave their electrons to the band, and fell by 0.4 to 1.5 eV (30% of r²SCAN's gap or more), so the small cell can hold forms that a film wouldn't. They were all three neutral ones whose filled level lay within 0.3 eV of the conduction edge, three of 13 from there to 0.7, and seven of nine at +1 within 0.6, but none of 13 deeper forms. With electrons kept at the defect, 39 levels moved by 0.05 eV (root mean square; 4% of that gap), and 81 formation energies by 0.06, but 20 others, in which more than five atoms move over 0.5 Å, by 0.18 (15%). Those tests were made before the hydroxyl was searched at −1. With about twice the starts its energy stayed within 0.05 eV at 17 of 24 sites, fell at six, by up to 0.3 eV (about 25% of r²SCAN's gap), and rose at one, by 0.4. A site then also starts from the whole cell's other minima, which lowered about one in eight, by a median of 0.3 eV and up to 1.2. Others may be missed by as much. In cells eight times as large, 20 forms with two electrons trapped beside one H were relaxed again too. Five of the nine whose filled level lay over r²SCAN's conduction edge or within 0.3 eV of it gave them to the band, but none of 11 deeper ones. With their electrons kept, their levels moved by 0.05 eV (root mean square; 3% of r²SCAN's gap). With the hydroxyl, 13 r²SCAN levels differed in VASP by 0.02 eV (2% of the gap), and 11 lay on average 0.57 eV over the RPA's, HSE06's 0.36 over, DD-PBE0's 0.04 under and HISS's 0.06 over (19, 12, 1 and 2% of G₀W₀'s gap). The correction for images puts its whole charge at the H, which by a model of two point charges lowers its level by about 0.02 eV.", "lab_check": "Nothing that this method gives for defects in this film has been checked against measurements. Against six measured amorphous oxides with Sn or Mg, HSE06's gaps were on average 31% too narrow, and HISS's and DD-PBE0's 12 and 15% off (root mean squares). What follows is of the same method in oxides of In, Ga and Zn alone. We found no measured thermodynamic level or formation energy of this defect in an amorphous film, so those and their trends with composition are unchecked. r²SCAN and HSE06 make H a shallow donor in crystalline ZnO, In₂O₃ and β-Ga₂O₃, as H or muonium is observed to be, while DD-PBE0 and HISS put its (+1/−1) level 0.3 eV under β-Ga₂O₃'s conduction edge. In dense amorphous InGaZnO₄ each method makes the lowest H⁺ stabler than the lowest H⁻ up to the conduction edge, in all eight cells, and in HSE06 no neutral atom was stable at any of 58 sites, as measured carriers and muons imply. A hydroxyl beside two trapped electrons, which was searched after that check, is stabler than the cell's lowest H⁺ at the edge in one of them in DD-PBE0 and HISS, and in none in r²SCAN or HSE06. With no bar set, H⁻'s filled level there (at the 50 or so sites where it stood out from the valence band) was on average 27% shallower in HSE06 than a measured state that grows with H but may be OH's, and 3 to 6% deeper in HISS and DD-PBE0. Five of hydrogen's harmonic wavenumbers in crystalline ZnO and In₂O₃ were 5.3% from measured ones in r²SCAN (root mean square, with the stretches' anharmonicity taken out), which just misses our bar of 5%. HSE06's gap of amorphous InGaZnO₄ is 21% under measured ones, and DD-PBE0's and HISS's are 8 to 9% over.", "cell": {"atoms": "In60 O90", "side_Å": 12.55, "film's_density_g/cm³": 7.01}, "site": "cell 3, site 71, an O that was chosen at random, apart from its cell's others", "cell's_gap_eV": {"r²SCAN": 1.03, "HSE06": 1.96, "DD-PBE0": 2.54, "HISS": 2.91, "HSE06, relaxed": 2.03}, "calculated_static_permittivity_in_the_correction": 16.6, "charges": [{"charge": "+1", "starting_structures": "52, of which 8 went to another place or bonding", "hydrogen_is": "a hydroxyl", "hydrogen": [{"nearest_O_Å": 0.969, "next_O_Å": 2.31, "between_those_O_Å": 2.64, "nearest_O's_metals": "In at 2.16 Å (5 O), In at 2.20 Å (5 O), In at 2.56 Å (6 O)", "Bader_charge_e": 0.56}], "from_the_chosen_site_Å": 0.87, "film's_change": {"furthest_move": "In by 0.80 Å", "move_over_0.5_Å": "2 In and 2 O", "bonds_broken": "2 In–O", "bonds_made": "4 In–O"}, "atoms_within_3.5_Å_xyz": "H 0.00 0.00 0.00; O -0.21 -0.20 0.92; O -0.63 2.22 -0.03; O 0.55 -0.21 -2.32; In 0.72 -2.19 0.97; In -2.37 -0.25 1.00; In -1.13 1.06 -2.12; O 2.32 -1.48 -0.15; O -0.56 -2.63 -0.66; In 0.61 2.09 1.71; O -2.48 -0.36 -1.18; O 2.57 1.30 1.64; In 2.51 0.54 -2.22", "H's_wavenumbers_cm⁻¹": [3680, 911, 763], "formation_energy_eV": {"r²SCAN": -1.36, "HSE06": -1.17, "DD-PBE0": -0.92, "HISS": -0.73, "HSE06, relaxed": -1.13}, "of_which_the_images'_correction_in_r²SCAN_eV": 0.08, "to_add_for_a_free_energy_eV": {"for its H, against 0.05 bar of H₂": {"100 °C": 0.45}}}, {"charge": "0", "searched_without": "any start from the hydroxyl beside trapped electrons, which with one electron may be a form too, and the lowest", "starting_structures": "2, of which 2 gave electrons to the conduction band", "no_form": "r²SCAN found none here, and the hybrids weren't tried."}, {"charge": "−1", "searched_as": "H⁻ on metal", "starting_structures": "45, of which 3 went to another place or bonding and 11 gave electrons to the conduction band", "hydrogen_is": "H on metal", "hydrogen": [{"nearest_O_Å": 2.468, "its_metals": "In at 1.94 Å (5 O), In at 2.06 Å (6 O)", "Bader_charge_e": -0.47}], "from_the_chosen_site_Å": 2.82, "film's_change": {"furthest_move": "O by 0.51 Å", "move_over_0.5_Å": "1 O"}, "atoms_within_3.5_Å_xyz": "H 0.00 0.00 0.00; In 1.71 0.67 -0.62; In -1.71 -1.10 0.35; O 0.65 0.09 -2.38; O -0.24 -1.86 1.64; O -2.39 0.66 -0.75; O 1.86 1.07 1.61; In -1.23 2.38 -0.51; O -1.21 2.00 1.54; In 1.68 -1.16 2.00; O 0.85 2.67 -0.79; In -1.42 0.05 -2.62; O 2.75 -1.20 0.19; O -1.59 -1.93 -1.75; In 0.33 1.80 2.91", "H's_wavenumbers_cm⁻¹": [1288, 811, 678], "highest_filled_Kohn–Sham_level_with_over_8%_on_H,_where_near_or_over_the_valence_edge_eV": {"r²SCAN": -0.59, "HSE06": -1.28, "DD-PBE0": -1.86, "HISS": -2.02, "HSE06, relaxed": -1.31}, "formation_energy_eV": {"r²SCAN": 1.86, "HSE06": 1.75, "DD-PBE0": 1.49, "HISS": 1.35, "HSE06, relaxed": 1.72}, "of_which_the_images'_correction_in_r²SCAN_eV": 0.08, "to_add_for_a_free_energy_eV": {"for its H, against 0.05 bar of H₂": {"100 °C": 0.29, "250 °C": 0.41}}}, {"charge": "−1", "searched_as": "a hydroxyl beside two trapped electrons", "starting_structures": "87, of which 75 gave electrons to the conduction band, 4 trapped their charge elsewhere in the film and 2 went to another place or bonding", "hydrogen_is": "a hydroxyl", "hydrogen": [{"nearest_O_Å": 0.982, "next_O_Å": 1.69, "between_those_O_Å": 2.62, "nearest_O's_metals": "In at 2.10 Å (5 O), In at 2.19 Å (7 O)", "Bader_charge_e": 0.58}], "trapped_electrons": {"of_the_highest_filled_level": "In with 3 O has 22% (and gains 0.64 e), In with 5 O has 13% (and gains 0.39 e)", "closest_of_those_metals": "In–In at 3.11 Å, against 3.55 in the perfect film"}, "from_the_chosen_site_Å": 2.71, "film's_change": {"furthest_move": "O by 2.99 Å", "move_over_0.5_Å": "1 O", "bonds_broken": "1 In–O", "bonds_made": "1 In–O"}, "atoms_within_3.5_Å_xyz": "H 0.00 0.00 0.00; O 0.27 -0.61 -0.72; O -0.88 1.25 0.72; O 2.20 0.49 0.76; In -1.50 -1.87 -0.42; In -1.08 1.76 -1.34; In 1.99 0.30 -1.52; In 0.66 1.21 2.14; O -2.18 -0.01 -1.55; O 0.06 -2.58 0.89; O 1.02 2.14 -1.60; In 2.01 -1.77 1.07; O 0.69 -0.97 2.81; O -2.33 -1.41 1.58; In -2.58 0.81 1.86; O 0.96 -0.51 -3.21", "H's_wavenumbers_cm⁻¹": [3320, 1153, 891], "trapped_electrons'_Kohn–Sham_level_eV": {"r²SCAN": 0.0, "HSE06": -0.44, "DD-PBE0": -1.0, "HISS": -0.91, "HSE06, relaxed": -0.53}, "formation_energy_eV": {"r²SCAN": 2.44, "HSE06": 2.22, "DD-PBE0": 1.97, "HISS": 1.96, "HSE06, relaxed": 2.18}, "of_which_the_images'_correction_in_r²SCAN_eV": 0.05, "to_add_for_a_free_energy_eV": {"for its H, against 0.05 bar of H₂": {"100 °C": 0.45}}, "relaxed_at_+1,_in_r²SCAN_at_the_lower_cutoff": {"over_the_form_given_at_+1_eV": 2.12, "film's_furthest_atom_from_its_first_place_Å": 2.79}}], "level_(+1/−1)_from_the_conduction_edge_eV": {"r²SCAN": 1.61, "HSE06": 1.46, "DD-PBE0": 1.21, "HISS": 1.04, "HSE06, relaxed": 1.42}, "that_level_with_each_form_at_−1_eV": {"searched as H⁻ on metal": {"r²SCAN": 1.61, "HSE06": 1.46, "DD-PBE0": 1.21, "HISS": 1.04, "HSE06, relaxed": 1.42}, "searched as a hydroxyl beside two trapped electrons": {"r²SCAN": 1.9, "HSE06": 1.69, "DD-PBE0": 1.44, "HISS": 1.35, "HSE06, relaxed": 1.65}}, "stable_charge_at_the_conduction_edge,_before_any_hop": {"r²SCAN": "+1", "HSE06": "+1", "DD-PBE0": "+1", "HISS": "+1", "HSE06, relaxed": "+1"}, "those_methods_agree_on_it": true, "repeats": [{"method": "Exact exchange with RPA correlation in our DFT code, on r²SCAN's orbitals, with a screening cutoff of 200 eV and at the same k-point and structures. The program warns of so coarse a mesh, but in one InGaZnO₄ cell a 2×2×2 one moved a level and two barriers by under 0.01 eV (about 1% of a barrier). The gap and the edge are G₀W₀'s, on r²SCAN, with a 2×2×2 mesh and a screening cutoff of 100 eV, and the images' correction is r²SCAN's.", "cell's_gap_eV": 2.1, "level_(+1/−1)_with_the_first_form_at_−1,_from_the_conduction_edge_eV": 1.12}], "notes": ["In the second form at −1, in r²SCAN, the highest filled level lies over the conduction edge or within 0.3 eV of it, so in a larger cell the band may take its electrons.", "In the second form at −1, a start whose charge was trapped further off, and so doesn't count as this defect's, lay 0.7 eV lower in the search.", "In the second form at −1, the film doesn't go back once the defect is undone, but in r²SCAN stays 1.74 eV over where it began."], "note_on_the_runs": "A run of rough relaxations has up to four, with the time of all and the steps of the longest.", "run_times": ["rough r²SCAN relaxations of a search, in our DFT code, 56 runs (150 to 151 atoms): 38 to 1,787 s each on 4 vCPUs (AMD EPYC, Intel Xeon).", "relaxations with a learned potential, and not DFT, 2 runs (151 atoms): 3 to 6 s each on one shared H100.", "r²SCAN relaxation and single point, in our DFT code, 6 runs (150 to 151 atoms): 178 to 759 s each on 8 vCPUs (AMD EPYC, Intel Xeon).", "single points in HSE06, DD-PBE0, HISS, with the search for lower states, in our DFT code, 3 runs (151 atoms): 554 to 1,478 s each on 16 vCPUs (AMD EPYC, Intel Xeon).", "HSE06 relaxation and single point, in our DFT code, 3 runs (151 atoms): 575 to 1,238 s each on 16 vCPUs (AMD EPYC, Intel Xeon).", "r²SCAN force constants by finite differences, in our DFT code, 3 runs (151 atoms): 307 to 561 s each on 8 vCPUs (Intel Xeon).", "the molecule H₂ in each method, in our DFT code (2 atoms): 105 s on 8 vCPUs (AMD EPYC).", "single point with r²SCAN, then GW, in our DFT code (150 atoms): 32 s on one H100.", "single point with r²SCAN, then the RPA, in our DFT code, 2 runs (151 atoms): 74 to 78 s each on one H100.", "single points in HSE06, DD-PBE0, HISS, with the search for lower states, in our DFT code (150 atoms): 41 s on one H100.", "HSE06 relaxation and single point, in our DFT code (150 atoms): 18 s on one H100.", "single points in r²SCAN, HSE06, DD-PBE0, HISS, with the search for lower states, in our DFT code (150 atoms): 2,017 s on 32 vCPUs (AMD EPYC).", "single points in HSE06, with the search for lower states, in our DFT code (150 atoms): 684 s on 32 vCPUs (AMD EPYC)."]}